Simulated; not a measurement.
{"formula": "SmCo2In", "space_group": "Pmma", "property": "magnetic moments under pressure", "method": {"name": "r²SCAN, from cells of slightly less and more volume with the shape and atoms relaxed, at 0 K", "program": "our DFT code", "known_error": "In our tests of r²SCAN on three strongly magnetic metals, the net moment's fall with pressure was within 12% of the measured one in two of them, but three times too small in YFe₂, and in 29 crystals whose d ln m/d ln V was 1 or more, another meta-GGA found no magnetic order in half, and typically differed by a factor of two in the rest; none of those tests used our PAW files with 4f in the core."}, "notes": ["The remaining notes are on the crystal's structure and ground state.", "Sm is calculated as trivalent, with its 4f electrons held in the core, so their moment and levels are left out. Its PAW file is pslibrary's, regenerated with an added f projector that was set by agreement with VASP.", "r²SCAN puts the magnetic metals Cr, Fe and Co too low in energy beside many of their compounds, so one that has been made can seem unstable, most of all where that element is among its competing phases.", "r²SCAN can give a metal moments that are too large, or that the real one lacks, and can choose the wrong order."], "caution": "Some of these results are doubtful; see the notes after them.", "values": {"log_moment_slope_with_log_volume": 0.63, "hydrostatic_bulk_modulus_GPa": 88.7}, "structure": {"cell": {"a": 5.05, "b": 4.01, "c": 7.398}, "sites": [["Sm", "2e", 0.25, 0, 0.2942], ["Co", "2b", 0, 0.5, 0], ["Co", "2e", 0.25, 0, 0.9221], ["In", "2f", 0.25, 0.5, 0.656]], "relaxed_in": "r²SCAN", "starting_structure": "a calculated one from the Materials Project"}, "ground_state": {"method": "r²SCAN", "program": "our DFT code", "energy_above_hull_meV_per_atom": 43, "magnetic_order_without_4f_moments": "antiferromagnetic", "kind_of_order_is_decided_in_this_method": false}, "notes_on_the_results": {"notes": ["With 2% less and more volume (steps of 0.02 in ln V), and the shape and atoms relaxed, in the same magnetic order, the pressure changes by +1.87 and −1.68 GPa, which is a bulk modulus of 88.7 GPa. Each 1% of volume changes a by 0.40%, b by 0.18% and c by 0.42%.", "The integral of the spin density's size, which is 1.07 μB per atom, changes by −1.24% when squeezed and by +1.27% when stretched, so d ln m/d ln V is 0.63.", "Its elastic constants didn't settle whether the structure is mechanically stable, and these results are for it with its symmetry kept.", "The remaining notes are on the crystal's structure and ground state.", "The magnetic order is undecided, since the lowest states are too close to rank with confidence."]}, "run_times": {"this_property": ["Our DFT code, r²SCAN relaxation in a fixed cell, 8 runs (16 atoms, 324 k-points, spin-polarised): from 48 s (3 steps) to 81 s (4 steps) on 16 vCPUs (AMD EPYC), summing to 7.8 min."]}}